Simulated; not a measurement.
{"formula": "PbCdS2", "space_group": "R-3m", "property": "refractive index and optical absorption", "method": {"name": "r²SCAN by independent particles, moved to HSE06's gap, without excitons, local fields, phonons or spin–orbit coupling", "program": "dft", "known_error": "In our tests on 54 crystals with direct gaps over 1.2 eV, it missed the refractive index measured below the gap by 3% on average, while Abbe numbers were about a quarter too high, and absorption near the edge was often only half the measured."}, "notes": ["If p, d or f levels of Pb form a band edge, spin–orbit coupling mixes them, which can shrink the spread between polarisations.", "The onsets share the error of HSE06's gap. In our tests on 56 compounds of Tl, Pb or Bi, HSE06 without spin–orbit coupling missed the measured gap by 0.5 eV on average, and was usually too wide.", "Coordinates of k are in the reciprocal axes of the conventional cell.", "The remaining notes are on the crystal's structure and ground state.", "With spin–orbit coupling a gap in r²SCAN is usually too narrow, so it needn't be nearer the real one than the gap without."], "caution": "Some of these results are doubtful; see the notes after them.", "values": {"refractive_index_at_long_wavelengths": 3.18, "electronic_permittivity": 10.1, "refractive_index_at_589_nm": 3.71, "refractive_index_at_589_nm_by_polarisation": {"across c": 3.64, "along c": 3.85}, "birefringence_at_long_wavelengths": 0.128, "birefringence_at_589_nm": 0.209, "abbe_number": null, "onset_of_direct_absorption_at_1_per_μm_eV": 2.04, "onset_above_band_gap_eV": 0.51, "onset_of_direct_absorption_at_10_per_μm_eV": 2.62, "direct_absorption_at_589_nm_per_μm": 1.1, "efficiency_of_an_ideal_solar_cell_0.5_μm_thick_by_direct_absorption_percent": 16.5}, "structure": {"cell": {"a": 4.035, "c": 19.828}, "sites": [["Pb", "3a", 0, 0, 0], ["Cd", "3b", 0, 0, 0.5], ["S", "6c", 0, 0, 0.2412]], "relaxed_in": "r²SCAN", "starting_structure": "a calculated one from the Alexandria database"}, "ground_state": {"method": "r²SCAN", "program": "dft", "energy_above_hull_meV_per_atom": 56, "magnetic_order": "none"}, "notes_on_the_results": {"notes": ["Every transition is moved up by 0.24 eV, which makes the least direct gap 1.76 eV, as in HSE06. The band gap in HSE06 is 1.53 eV, and without phonons nothing is absorbed between the two.", "The transition across r²SCAN's least direct gap, at the zone-boundary point k = (0, 0, 1.5), is allowed: its Kane energy 2|p|²/m is 1.90 eV, as a mean over polarisations (0.00 across c and 5.7 along c).", "Some polarisation reaches 1 per μm at 1.79 eV, and at 2.55 eV all of them do, a spread of 0.76 eV. By axis, it is first reached at 2.55 eV across c and 1.79 eV along c.", "Up to 9 eV, the mean ε₂, smoothed by 0.1 eV, has a peak of 21 at 4.2 eV.", "Light of 589 nm lies above the direct gap, so the index there is the real part of a complex one, which we haven't tested and which can change fast with the wavelength. The mean index rises by 0.8020 from 656 to 486 nm, for an Abbe number of 3.4, which doesn't count, since the crystal absorbs at or near those wavelengths.", "Sunlight (AM1.5G) offers 27.9 mA/cm² above the band gap of 1.53 eV, of which a film 500 nm thick on a mirror, with no reflection at its front, absorbs 14.7 by direct transitions. With only the radiative loss of a perfect absorber with that gap, a film's efficiency would be 16.5%.", "Spin–orbit coupling, which is left out, narrows the least direct gap by 0.24 eV, and may move the onsets by as much. The absorption at 589 nm could then be much stronger.", "The remaining notes are on the crystal's structure and ground state.", "Spin–orbit coupling narrows the gap in r²SCAN little, if at all. In our tests on such compounds of Pb, Bi or Po, that gap was typically 20 to 30% narrower than HSE06's, which may itself be too wide."]}, "run_times": {"this_property": ["HSE06 single point with band energies (4 atoms, 196 k-points, bands at 5 k-points): 8 s on 16 vCPUs (AMD EPYC).", "r²SCAN single point with independent-particle optics (4 atoms, 196 k-points, 42 bands, k·p interpolation between the k-points): 20 s on 4 vCPUs (Intel Xeon).", "r²SCAN single point with independent-particle optics (4 atoms, 196 k-points, 1 k-point for the optics, 8 empty bands): 8 s on 4 vCPUs (Intel Xeon).", "Together these used 4.0 vCPU-minutes."]}}